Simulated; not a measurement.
{"formula": "Ca2RhCuGa", "space_group": "Imm2", "property": "electric field gradients and quadrupole couplings", "method": {"name": "r²SCAN", "program": "dft", "known_error": "In our tests on 74 crystals, 83 quadrupole couplings of various elements lay typically 10% from the measured ones, and within 25% four times in five, though small ones can be far off."}, "notes": ["The gradients are for atoms at rest. Vzz is the tensor's principal value of largest size. A coupling is the size of eQVzz/h, for the isotope's tabulated quadrupole moment Q (Stone, IAEA, INDC(NDS)-0833, 2021)."], "caution": "Some of these results are doubtful; see the notes after them.", "values": {"sites": {"Ca": {"Vzz_1e21_V_per_m2": -2.92, "asymmetry": 0.72, "isotope": "43Ca", "quadrupole_coupling_size_MHz": 2.88, "highest_NQR_line_MHz": 0.584}, "Rh": {"Vzz_1e21_V_per_m2": -8.05, "asymmetry": 0.47}, "Cu": {"Vzz_1e21_V_per_m2": -7.22, "asymmetry": 0.7, "Vzz_axis": "along c (towards a neighbouring Rh)", "isotope": "63Cu", "quadrupole_coupling_size_MHz": 38.4, "highest_NQR_line_MHz": 20.7}, "Ga": {"Vzz_1e21_V_per_m2": 8.91, "asymmetry": 0.47, "isotope": "69Ga", "quadrupole_coupling_size_MHz": 36.8, "highest_NQR_line_MHz": 19.1}}}, "structure": {"cell": {"a": 4.177, "b": 9.024, "c": 5.445}, "sites": [["Ca", "4d", 0, 0.305, 0], ["Rh", "2a", 0, 0, 0.253], ["Cu", "2a", 0, 0, 0.7477], ["Ga", "2b", 0, 0.5, 0.5088]], "relaxed_in": "r²SCAN", "starting_structure": "a calculated one from the Open Quantum Materials Database"}, "ground_state": {"method": "r²SCAN", "program": "dft", "energy_above_hull_meV_per_atom": 7, "magnetic_order": "none"}, "notes_on_the_results": {"notes": ["By Löwdin's projections, Cu's d orbitals hold 9.73 electrons, and dxy + dx²−y² − (dxz + dyz)/2 − dz² is +0.02, with z along the axis of Vzz. These counts move charge from anions to cations, so they compare only between sites with like neighbours, and to about 0.03 electron. A positive imbalance makes Vzz more positive, but uneven p orbitals, which aren't counted, often outweigh it.", "At Ca, Rh and Ga, a coarser mesh of k-points may change the gradient by up to a quarter, or by 0.04 × 10²¹ V/m² where it is small."]}, "run_times": {"this_property": ["r²SCAN single point with electric field gradients (5 atoms, 3,645 k-points): 27 s on 16 vCPUs (AMD EPYC).", "r²SCAN single point with electric field gradients (5 atoms, 1,920 k-points): 54 s on 4 vCPUs (AMD EPYC).", "r²SCAN single point (5 atoms, 864 k-points): 36 s on 4 vCPUs (AMD EPYC).", "Together these used 13 vCPU-minutes."]}}